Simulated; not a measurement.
{"subject": "InGaZnO₄ with Y on 11.1% of the Ga sites (1.4×10²¹ cm⁻³)", "series": ["Dopants on 11.1% of the Ga sites of InGaZnO₄ (1.4×10²¹ cm⁻³)", "Y on Ga in InGaZnO₄"], "host": {"name": "InGaZnO₄", "space_group": "R3m", "conventional_vectors_ang": {"a": [-1.655, 2.867, 0.0], "b": [3.311, 0.0, 0.0], "c": [0.0, 0.0, -25.765]}, "about": "Its lattice was relaxed beforehand in our DFT code, with r²SCAN. It's a crystal with its Ga and Zn in separate layers. Real IGZO has those mixed, and in transistors is mostly amorphous.", "conduction_edge_at": "Γ", "valence_edge_at": "0.33 of the way from Γ to Z"}, "cell": {"about": "One neutral dopant in a periodic cell with the undoped lattice, so the dopants form an ordered array, all of them substitutional, with no pairs, clusters or compensating defects. It doesn't show whether so much can be dissolved, or how much of it would be active in a real sample. In particular, one neutral dopant can't form a negative DX centre by taking another's electron.", "formula": "Zn9In9Ga8O36Y", "nearest_dopants_apart_ang": 9.9, "vectors_ang": [[-4.966, 8.601, 0.0], [9.932, 0.0, 0.0], [4.966, -0.956, -8.588]]}, "structure": {"method": "r²SCAN in VASP 6.6.1 (our patched build), on a k-mesh of 3×3×3, through Γ, with our own optimiser. PBEsol first relaxed 6 starts with no symmetry in a cell of 63 atoms: the dopant on its site, with its neighbours moved out or in, with a bond broken in either of two ways, and shaken. r²SCAN then relaxed the lowest few there, each with the symmetry that it nearly had, and the best once more with no symmetry and a bond stretched. A form with less symmetry is taken only if it's lower by about 0.03 eV. In r²SCAN, a dopant whose valence differs from the replaced atom's began with a moment, and unless one is given lost it, or was lower without it. A hybrid's own relaxation, which wasn't run, might trap a carrier that this leaves free.", "site": "Ga site, beside 5 O", "point_group": "m", "dopant's_move_ang": 0.06, "bonds_ang": ["O 2.110", "O 2.112", "O 2.112", "O 2.174", "O 2.194"], "the_replaced_atom's_bonds_ang": ["O 1.911", "O 1.911", "O 1.911", "O 1.954", "O 1.971"], "atoms_near_the_dopant_ang": ["Y 0.000 0.000 0.000", "O 0.000 -2.109 0.022", "O -1.828 1.057 0.020", "O 1.828 1.057 0.020", "O 0.000 -0.003 2.174", "O 0.000 -0.002 -2.194", "Zn -1.703 0.987 -2.520", "Zn 1.703 0.987 -2.520", "Zn 0.000 -1.973 -2.529", "Ga 1.678 -2.912 0.058", "Ga -1.679 -2.912 0.058", "Ga 3.363 0.003 0.065", "Ga -3.363 0.003 0.065", "Ga -1.681 2.913 0.058", "Ga 1.681 2.913 0.058", "In -1.662 0.962 3.134", "In 1.662 0.962 3.134", "In 0.000 -1.924 3.153", "O 0.000 3.819 0.022", "O 3.307 -1.909 0.041", "O -3.307 -1.909 0.041", "O 3.320 -0.013 -1.927", "O -3.320 -0.013 -1.927", "O 1.669 -2.879 -1.922", "O -1.669 -2.879 -1.922", "O -1.657 2.888 -1.930", "O 1.657 2.888 -1.930", "O -1.636 2.871 2.013", "O 1.636 2.871 2.013", "O 1.657 -2.856 2.018", "O -1.657 -2.856 2.018", "O 3.315 -0.003 2.022", "O -3.316 -0.003 2.022"], "notes": ["This cell's shape keeps only a mirror of the crystal's symmetry."]}, "lattice_strain": {"method": "r²SCAN in VASP 6.6.1 (our patched build): the doped cell's stress, less the undoped cell's and corrected for the plane waves' cutoff and the forces left on its atoms, over the host's stiffness. This is the strain that would free the cell, to first order, averaged over the dopant's orientations. It includes the free carriers' own effect. The bands below are at the undoped lattice, and the gap's further change is the undoped host's under this strain, in r²SCAN.", "known_error": "Against measured lattices, for 17 dopants in Si, Ge, diamond, GaAs, GaSb and two oxides, the median error in the strain over the dopants' density was 0.25 Å³, or 9%, with every sign right, which passed our check. In those oxides, Nb's in SrTiO₃ was 1% too large, and Sn's in In₂O₃ 37% too small. It has no layered host.", "mean_linear_strain_percent": 0.605, "by_axis_percent": {"across c": 0.615, "along c": 0.586}, "linear_strain_over_the_dopants'_density_ang3": 4.44, "gap's_further_change_eV": -0.07}, "bands": {"method": "Each method is a self-consistent run in VASP 6.6.1 (our patched build) on the structure above, with a Gaussian smearing of 0.08 eV and no spin–orbit coupling. Our own script unfolds its orbitals by projecting them on the host's Bloch states. A doped cell's band edge is where most of the weight of the host's edge state has gone, so the dopant's own states may lie in the gap beyond it. Where the dopant splits degenerate states, an edge or valley is the mean of those that fold onto one k-point of the cell. Changes are from the same cell with no dopant, and an edge's own shift is against the mean potential at the cores of the host's atoms beyond the dopant's neighbours. A share on an atom is that of the weight within all the atoms' spheres. Carriers count as free where over half of their orbital (or 35%, if that gives a whole number of them) lies on the host's few states nearest the edge, or nearly all on its nearest dozen, and the edge itself holds some. Two filled orbitals that share one such state evenly count as one. The plane waves reach 430 eV, with the PAW files Ga_d_GW, In_d_GW, O_GW, Y_sv and Zn_GW. The array folds host states near the conduction edge onto each other, and the dopant's self-consistent potential mixes them. The scattering potential is the root-mean-square matrix element between those that first become nearly level, about 1.51 eV from the edge and 0.73 Å⁻¹ apart, times the cell's volume. Where a second band is nearly level at the same wavevector, the mean includes the element with it too, which may be zero by symmetry. In the Born approximation the rate of scattering between them goes as its square. It isn't a mobility, and says nothing of scattering between other states. It's left out where the dopant mixes them strongly with further levels.", "known_error": "For 11 isovalent dopants in tetrahedral hosts and In₂O₃, HSE06's change of gap, with the lattice free, always had the measured sign, and a median error of 0.02 eV, or 18% (15 to 34% in the meta-GGAs). It missed our check on the differences between one host's dopants. In our tests on F in ZnO and Al in Si, a cutoff of 620 eV with finer grids moved the meta-GGAs' change of gap, Fermi level and mass by at most 1%. For Al in 54 atoms of Si, a finer k-mesh moved HSE06's by 3%, 1% and under 1%. The array's shape matters. For 147 dopants in two shapes of cell, scaled to one concentration, r²SCAN's change of gap differed by a median of 0.012 eV (28% of it), and for one in ten by over 0.04 eV, or more than its own size. ", "HSE06, a screened hybrid": {"k_mesh": "2×2×2, shifted off Γ", "spin": "It was run without spin.", "outcome": "It gives no free carriers.", "undoped_gap_eV": 2.995, "gap_change_eV": 0.104, "conduction_edge": {"shift_eV": 0.126, "weight_kept_percent": 94, "on_the_dopant_percent": 1.3}, "valence_edge": {"shift_eV": 0.022, "weight_kept_percent": 97, "on_the_dopant_percent": 0.3}, "gap_between_the_cell's_filled_and_empty_bands_at_the_k_points_run_eV": 3.099, "conduction_band_at_the_level_that_one_electron_for_each_dopant_would_reach": {"slope_over_the_undoped_band's": 1.0, "with_only_the_seven_nearest_put_down_to_the_array": 0.99, "with_the_array's_own_slowing": 0.98, "weight_kept_percent": 95, "on_the_dopant_percent": 1.2, "mostly_in_its_shell": "s", "on_the_replaced_atom_when_undoped_percent": 1.8}, "scattering_potential_for_electrons_eV_ang3": 51.0}, "r²SCAN, a meta-GGA": {"k_mesh": "5×5×5, through Γ", "spin": "It was run without spin.", "outcome": "It gives no free carriers.", "undoped_gap_eV": 1.749, "gap_change_eV": 0.114, "conduction_edge": {"shift_eV": 0.131, "weight_kept_percent": 93, "on_the_dopant_percent": 1.3}, "valence_edge": {"shift_eV": 0.017, "weight_kept_percent": 97, "on_the_dopant_percent": 0.3}, "gap_between_the_cell's_filled_and_empty_bands_at_the_k_points_run_eV": 1.862, "conduction_band_at_the_level_that_one_electron_for_each_dopant_would_reach": {"slope_over_the_undoped_band's": 1.0, "with_only_the_seven_nearest_put_down_to_the_array": 0.99, "with_the_array's_own_slowing": 0.98, "weight_kept_percent": 95, "on_the_dopant_percent": 1.1, "mostly_in_its_shell": "s", "on_the_replaced_atom_when_undoped_percent": 1.8}, "scattering_potential_for_electrons_eV_ang3": 53.0}, "TASK, a meta-GGA made for band gaps": {"k_mesh": "5×5×5, through Γ", "spin": "It was run without spin.", "outcome": "It gives no free carriers.", "undoped_gap_eV": 2.672, "gap_change_eV": 0.12, "conduction_edge": {"shift_eV": 0.138, "weight_kept_percent": 94, "on_the_dopant_percent": 1.1}, "valence_edge": {"shift_eV": 0.018, "weight_kept_percent": 97, "on_the_dopant_percent": 0.3}, "gap_between_the_cell's_filled_and_empty_bands_at_the_k_points_run_eV": 2.791, "conduction_band_at_the_level_that_one_electron_for_each_dopant_would_reach": {"slope_over_the_undoped_band's": 1.0, "with_only_the_seven_nearest_put_down_to_the_array": 0.99, "with_the_array's_own_slowing": 0.97, "weight_kept_percent": 94, "on_the_dopant_percent": 1.0, "mostly_in_its_shell": "s", "on_the_replaced_atom_when_undoped_percent": 2.1}, "scattering_potential_for_electrons_eV_ang3": 60.0}, "LAK, a meta-GGA made for gaps and bonding": {"k_mesh": "5×5×5, through Γ", "spin": "It was run without spin.", "outcome": "It gives no free carriers.", "undoped_gap_eV": 1.981, "gap_change_eV": 0.113, "conduction_edge": {"shift_eV": 0.13, "weight_kept_percent": 93, "on_the_dopant_percent": 1.4}, "valence_edge": {"shift_eV": 0.017, "weight_kept_percent": 97, "on_the_dopant_percent": 0.3}, "gap_between_the_cell's_filled_and_empty_bands_at_the_k_points_run_eV": 2.094, "conduction_band_at_the_level_that_one_electron_for_each_dopant_would_reach": {"slope_over_the_undoped_band's": 1.0, "with_only_the_seven_nearest_put_down_to_the_array": 0.99, "with_the_array's_own_slowing": 0.98, "weight_kept_percent": 95, "on_the_dopant_percent": 1.3, "mostly_in_its_shell": "s", "on_the_replaced_atom_when_undoped_percent": 1.9}, "scattering_potential_for_electrons_eV_ang3": 51.0}, "agreement": "The methods agree on the number of free carriers. At the undoped lattice the gap widens in HSE06, r²SCAN, TASK and LAK."}, "run_times": ["PBEsol relaxation of a doped cell in VASP, 6 runs (63 atoms): 246 to 683 s each on 8 vCPUs (AMD EPYC, Intel Xeon).", "r²SCAN relaxation of a doped cell in VASP, 2 runs (63 atoms): 1,982 to 4,308 s each on 32 vCPUs (AMD EPYC).", "r²SCAN stress of the doped cell in VASP (63 atoms): 3,695 s on 32 vCPUs (AMD EPYC).", "r²SCAN stress of the undoped cell in VASP (63 atoms): 3,792 s on 32 vCPUs (AMD EPYC).", "r²SCAN bands of the doped cell in VASP (63 atoms): 1,762 s on 32 vCPUs (AMD EPYC).", "r²SCAN bands of the undoped cell in VASP (63 atoms): 2,263 s on 32 vCPUs (AMD EPYC).", "TASK bands of the doped cell in VASP (63 atoms): 2,871 s on 32 vCPUs (AMD EPYC).", "TASK bands of the undoped cell in VASP (63 atoms): 4,301 s on 32 vCPUs (AMD EPYC).", "LAK bands of the doped cell in VASP (63 atoms): 2,952 s on 32 vCPUs (AMD EPYC).", "LAK bands of the undoped cell in VASP (63 atoms): 1,437 s on 32 vCPUs (Intel Xeon).", "HSE06 bands of the doped cell in VASP (63 atoms): 8,950 s on 32 vCPUs (AMD EPYC).", "HSE06 bands of the undoped cell in VASP (63 atoms): 5,249 s on 32 vCPUs (AMD EPYC)."]}